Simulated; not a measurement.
{"formula": "TlNbB2O6", "space_group": "Pna2_1", "property": "spin–orbit splittings at the band edges", "method": {"name": "r²SCAN with spin–orbit coupling", "program": "dft", "known_error": "In our tests on 11 semiconductors with no atom heavier than tellurium, r²SCAN's split-off energies were typically 5% under the measured ones (in Carrier and Wei, arXiv:cond-mat/0403409), while its gaps are usually too narrow, and its spin splittings have had only one test against measurement (Sakano et al., arXiv:1205.3005)."}, "notes": ["The bands, and so the gap, were made self-consistent with spin–orbit coupling, with no atom moved.", "Coordinates of k are in the reciprocal axes of the conventional cell.", "The remaining notes are on the crystal's structure and ground state.", "In a wide-gap oxide of Ti, V, Nb, Ta, Mo or W, the gap in r²SCAN is typically 0 to 15% below the measured edge of absorption, by our tests.", "With spin–orbit coupling a gap in r²SCAN is usually too narrow, so it needn't be nearer the real one than the gap without."], "caution": "The crystal's structure or ground state is in some doubt; see the notes after the results.", "structure": {"cell": {"a": 7.796, "b": 7.427, "c": 9.462}, "sites": [["Tl", "4a", -0.0071, 0.236, 0], ["Nb", "4a", 0.1622, 0.2613, 0.3869], ["B", "4a", 0.2128, 0.9212, 0.1742], ["B", "4a", 0.2361, 0.0925, 0.6769], ["O", "4a", 0.0633, 0.692, 0.8874], ["O", "4a", 0.1479, 0.0607, 0.2508], ["O", "4a", 0.1551, 0.0896, 0.5504], ["O", "4a", 0.2149, 0.7534, 0.2411], ["O", "4a", 0.2278, 0.4374, 0.2447], ["O", "4a", 0.2321, 0.4423, 0.5394]], "relaxed_in": "r²SCAN", "starting_structure": "a measured one from the Crystallography Open Database"}, "values": {"r²SCAN_gap_without_the_coupling_eV": 3.91, "r²SCAN_gap_with_the_coupling_eV": 3.8, "valence_top_at": "zone-boundary point k = (0, 0.5, 0.5)", "conduction_bottom_at": "Γ", "valence_spin_splitting_meV": 0, "valence_spin_splitting_coefficient_α_eV_Å": "under 0.05", "conduction_spin_splitting_meV": 0, "conduction_spin_splitting_coefficient_α_eV_Å": 0.09}, "ground_state": {"method": "r²SCAN", "program": "dft", "energy_above_hull_meV_per_atom": 0, "magnetic_order": "none"}, "notes_on_the_results": {"notes": ["Without the coupling, neither edge is a threefold level that lies clear of the other bands, so no split-off energy is given.", "Spins at the valence edge: the band's two branches lie within 1 meV of each other. Near the zone-boundary point k = (0, 0.5, 0.5) they have no splitting that is linear in k, or one with a coefficient under 0.05 eV Å.", "Spins at the conduction edge: the band's two branches lie within 1 meV of each other. Near Γ they part by 2αk, with a linear coefficient α of 0.09 eV Å along [1 0 0], under 0.05 along [0 1 0], and next to nothing at right angles to both. The spins mix Rashba's pattern with Dresselhaus's. Their component along any one axis makes up at most 86% of their squared length, with each direction of k weighted by its splitting squared. Rashba's pattern makes up 15% of the spins' squared length, with the same weights.", "The remaining notes are on the crystal's structure and ground state.", "The ground state's band edges weren't searched for again with spin–orbit coupling, so its gap with that may be too wide."]}, "run_times": {"this_property": ["r²SCAN+SOC single point with band energies (40 atoms, 3×3×3 k-mesh, with a search for the band edges over many further k-points): 3.2 min on 16 vCPUs (AMD EPYC)."]}}